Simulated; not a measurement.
{"formula": "MgSiO3", "space_group": "C2/c", "property": "elastic stiffness", "method": {"name": "r²SCAN, from the stresses under strains of about 1% with the atoms relaxed, at 0 K", "program": "dft", "known_error": "In our tests of r²SCAN on semiconductors and insulators without moments, the bulk modulus was typically 6% from the measured one (167 crystals), and the shear modulus 4%, mostly too high (57)."}, "notes": ["The constants are the independent ones, in Voigt's notation, with x along a and y in the plane of a and b.", "The first three moduli are a polycrystal's, as Hill's means of Reuss's and Voigt's bounds, and they give the sound speeds and the Debye temperature. The hydrostatic bulk modulus is a single crystal's, in the limit of zero pressure. The minimum conductivity is Cahill's estimate of what vibrations alone would carry in the same solid fully disordered, at high temperature, and isn't the crystal's.", "An elastically stable crystal can still have unstable vibrations.", "The remaining notes are on the crystal's structure and ground state.", "A real form can lie above another if it is made at high pressure or temperature. DFT can also misrank two forms, as r²SCAN puts rutile above anatase, and hcp Co above bcc.", "The gap in r²SCAN is typically 20 to 30% too narrow, by our tests."], "values": {"bulk_modulus_GPa": 121, "shear_modulus_GPa": 84.1, "young_modulus_GPa": 205, "poisson_ratio": 0.22, "elastically_stable": true, "elastic_constants_GPa": {"C11": 247, "C12": 65.4, "C13": 56.2, "C22": 203, "C23": 88.1, "C33": 309, "C44": 110, "C55": 72.7, "C66": 76.6, "C15": 44.2, "C25": 26.8, "C35": 31.3, "C46": 21.4}, "density_g_per_cm3": 3.3, "hydrostatic_bulk_modulus_GPa": 112, "bulk_modulus_bounds_GPa": [112, 131], "shear_modulus_bounds_GPa": [79.7, 88.4], "universal_anisotropy_index": 0.72, "bulk_over_shear_modulus": 1.44, "young_moduli_along_x_y_z_GPa": [206, 166, 264], "linear_compressibilities_along_x_y_z_per_TPa": [3.42, 3.49, 2.05], "longitudinal_sound_speed_km_per_s": 8.41, "transverse_sound_speed_km_per_s": 5.05, "mean_sound_speed_km_per_s": 5.58, "debye_temperature_K": 769, "minimum_lattice_thermal_conductivity_W_per_m_K": 2.2}, "measured": ["Measured on MgSiO3 (phase not stated): Debye temperature 710 K.", "Measured on MgSiO3 (enstatite, Pbca): Debye temperature 731 K (298 K, from elastic constants, from room-temperature elastic moduli).", "Measured on MgSiO3 (enstatite, Pbca): Debye temperature 731 K (from elastic constants, from room-temperature mean sound velocity).", "Measured on MgSiO3 (enstatite, Pbca): Poisson's ratio 0.22.", "Measured on MgSiO3 (Pbca): Poisson's ratio 0.215 (295 K, Voigt-Reuss-Hill average of measured elastic constants).", "Measured on MgSiO3 (phase not stated): Young's modulus 90 GPa (ceramic).", "Measured: bulk modulus 104 GPa (clinoenstatite HP-C2/c, high-pressure phase).", "Measured: bulk modulus 106.9 GPa (high-pressure clinoenstatite, 300 K, isothermal, uncertainty 26 GPa).", "Measured on MgSiO3 (pyroxene): density 3.21 g/cm³ (298 K, magnesium end-member).", "Measured on MgSiO3 (enstatite, Pbca): density 3.18 g/cm³.", "Measured on MgSiO3 (phase not stated): density 3.19 g/cm³ (monoclinic).", "Measured on MgSiO3 (perovskite, Pnma): longitudinal speed of sound 10.86 km/s (298 K, ultrasonic).", "Measured on MgSiO3 (perovskite, Pnma): longitudinal speed of sound 10.94 km/s (298 K).", "Measured on MgSiO3 (perovskite, Pnma): longitudinal speed of sound 10.93 km/s (isotropic aggregate value).", "Measured on MgSiO3 (Pbca): mean speed of sound 5.376 km/s (measured elastic constants).", "Measured on MgSiO3 (perovskite, Pnma): shear modulus 175 GPa (298 K).", "Measured on MgSiO3 (perovskite, Pnma): shear modulus 177 GPa (298 K, Brillouin scattering).", "Measured on MgSiO3 (bridgmanite, Pnma): transverse speed of sound 6.69 km/s.", "Measured on MgSiO3 (perovskite, Pnma): transverse speed of sound 6.69 km/s (298 K, isotropic average)."], "structure": {"cell": {"a": 9.39, "b": 8.818, "c": 4.994, "beta": 102.46}, "sites": [["Mg", "4e", 0, 0.0958, 0.25], ["Mg", "4e", 0, 0.7286, 0.25], ["Si", "8f", 0.2017, 0.4095, 0.2853], ["O", "8f", 0.1211, 0.2655, 0.1322], ["O", "8f", 0.1217, 0.0916, 0.6408], ["O", "8f", 0.1469, 0.4419, 0.5784]], "relaxed_in": "r²SCAN", "starting_structure": "a calculated one from the Materials Project"}, "ground_state": {"method": "r²SCAN", "program": "dft", "energy_above_hull_meV_per_atom": 9, "magnetic_order": "none"}, "notes_on_the_results": {"notes": ["The remaining notes are on the crystal's structure and ground state.", "The crystal lies 9 meV per atom above another structure of this formula, a measured one (COD 1548551) in space group P2_1/c."]}, "run_times": {"this_property": ["r²SCAN relaxation in a fixed cell for the elastic constants, 9 runs (20 atoms, 90 k-points): from 18 s (2 steps) to 66 s (6 steps) on 16 vCPUs, summing to 5.8 min."]}}